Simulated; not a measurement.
{"formula": "Ba5Pd2Zn5", "space_group": "C2/m", "property": "relaxed structure and formation energy", "method": {"name": "r²SCAN", "program": "dft", "known_error": "On alloys and other crystals with few anions or none in our tests, it missed measured formation enthalpies by 0.05 eV per atom and volumes by 1.5% on average. Its competing phases and elements may have used any of our builds. Put on one zero, their energies agreed within 0.13 meV per atom in nine of ten, but about one magnetic run in fifty ended in another state."}, "notes": ["A learned potential took the relaxation's first steps, and DFT finished it. No distortion of lower symmetry was looked for, except any that an order of spins or orbitals brings, so the crystal may be unstable against one.", "The hull is built from a list of measured and predicted phases of these elements, in the same method. Most of those were relaxed by a learned potential and then loosely by DFT, which in a few left the potential's cell as it was.", "In our tests the cohesive energies of 22 transition metals missed by 0.4 eV per atom on average, and a compound carries its elements' errors in proportion.", "The states at the Fermi level are averaged over about 0.1 eV.", "A label such as Ba1 counts that element's sites, in the structure's order.", "The formation energy is relative to bcc Ba, fcc Pd (ferromagnetic in r²SCAN, unlike the real metal; the moments lower that metal by about 10 meV per Pd atom) and hcp Zn.", "Our list of phases has no other structure of this formula, so none was compared."], "structure": {"cell": {"a": 17.592, "b": 4.396, "c": 12.813, "beta": 130.18}, "sites": [["Ba", "2a", 0, 0, 0], ["Ba", "4i", 0.3122, 0, 0.4229], ["Ba", "4i", 0.3871, 0, 0.194], ["Pd", "4i", 0.3834, 0, 0.7399], ["Zn", "2c", 0, 0, 0.5], ["Zn", "4i", 0.0752, 0, 0.3147], ["Zn", "4i", 0.2941, 0, 0.8408]], "relaxed_in": "r²SCAN", "before_relaxation": {"source": "a calculated one from the Alexandria database", "space_group": "C2/m", "cell": {"a": 17.526, "b": 4.475, "c": 12.873, "beta": 130.08}, "sites": [["Ba", "2a", 0, 0, 0], ["Ba", "4i", 0.31, 0, 0.4221], ["Ba", "4i", 0.3845, 0, 0.1892], ["Pd", "4i", 0.3858, 0, 0.7401], ["Zn", "2c", 0, 0, 0.5], ["Zn", "4i", 0.0722, 0, 0.3165], ["Zn", "4i", 0.2931, 0, 0.8402]]}}, "values": {"formation_energy_eV_per_atom": -0.328, "energy_above_hull_meV_per_atom": 57, "cohesive_energy_eV_per_atom": 2.47, "band_gap_eV": 0.0, "states_at_fermi_level_per_eV_per_atom": 0.69, "unenhanced_sommerfeld_coefficient_mJ_per_K2_per_mol_of_atoms": 1.62, "density_g_per_cm3": 5.38, "volume_Å3_per_atom": 31.54, "magnetic_order": "none", "dimensions_of_bonding": 3, "is_polar": false, "nearest_neighbours_Å": {"Pd–Zn": 2.55, "Ba–Zn": 3.34, "Zn–Zn": 3.38}, "neighbours": {"Ba1": "6 Zn (2 at 3.34 and 4 at 3.55 Å) and 4 Pd at 3.36 Å", "Ba2": "7 Zn at 3.39 to 3.54 Å, 3 Pd (1 at 3.39 and 2 at 3.43 Å) and 1 Ba at 3.91 Å", "Ba3": "7 Zn at 3.40 to 3.75 Å, 1 Pd at 3.55 Å and 1 Ba at 3.91 Å", "Pd": "3 Zn (2 at 2.55 and 1 at 2.60 Å) and 6 Ba at 3.36 to 3.55 Å", "Zn1": "2 Zn at 3.38 Å and 8 Ba (4 at 3.54 and 4 at 3.75 Å)", "Zn2": "2 Pd at 2.55 Å (119° apart), 6 Ba at 3.34 to 3.44 Å and 1 Zn at 3.38 Å", "Zn3": "1 Pd at 2.60 Å and 7 Ba at 3.40 to 3.69 Å"}, "lowest_mixture_of_other_formulas": [{"formula": "Ba2PdZn", "space_group": "R3m", "share_of_atoms": 0.667, "formation_energy_eV_per_atom": -0.456, "structure_is_from": "OQMD"}, {"formula": "BaZn5", "space_group": "Cmcm", "share_of_atoms": 0.214, "formation_energy_eV_per_atom": -0.26, "structure_is_from": "the Materials Project"}, {"formula": "Ba2Zn3", "space_group": "Immm", "share_of_atoms": 0.119, "formation_energy_eV_per_atom": -0.215, "structure_is_from": "Alexandria"}], "energy_above_that_mixture_meV_per_atom": 57}, "notes_on_the_results": {"notes": ["No lower state came from starting with parallel spins."]}, "run_times": {"relaxation_and_ground_state": ["The learned potential PET-MAD, first guess at the structure, which DFT may not use (12 atoms): 13 s on 4 vCPUs (AMD EPYC).", "r²SCAN single point, 2 runs (12 atoms): 16 s (96 k-points, light settings) and 25 s (30 k-points, spin-polarised) on 4 vCPUs (AMD EPYC).", "r²SCAN single point, 3 runs (12 atoms): from 12 s (96 k-points, spin-polarised, light settings) to 15 s (288 k-points) on 16 vCPUs (AMD EPYC), summing to 42 s.", "r²SCAN relaxation (12 atoms, 120 k-points, 5 steps): 14 s on 16 vCPUs (AMD EPYC).", "r²SCAN single point with band energies (12 atoms, 120 k-points, bands at 203 k-points): 21 s on 16 vCPUs (AMD EPYC).", "Together these used 24 vCPU-minutes."]}}